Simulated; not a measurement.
{"formula": "C10H4N4S4", "space_group": "P2_1/c", "property": "spin–orbit splittings at the band edges", "method": {"name": "r²SCAN with spin–orbit coupling", "program": "dft", "known_error": "In our tests on 11 semiconductors with no atom heavier than tellurium, r²SCAN's split-off energies were typically 5% under the measured ones (in Carrier and Wei, arXiv:cond-mat/0403409), while its gaps are usually too narrow, and its spin splittings have had only one test against measurement (Sakano et al., arXiv:1205.3005)."}, "notes": ["The bands, and so the gap, were made self-consistent with spin–orbit coupling, with no atom moved.", "The crystal has an inversion, which with time reversal keeps every level twofold, so no band's spins are split.", "Coordinates of k are in the reciprocal axes of the conventional cell."], "caution": "The crystal's structure or ground state is in some doubt; see the notes after the results.", "structure": {"cell": {"a": 5.801, "b": 5.751, "c": 17.091, "beta": 101.99}, "sites": [["C", "4e", 0.0775, 0.1693, 0.3136], ["C", "4e", 0.292, 0.2058, 0.2936], ["C", "4e", 0.2982, 0.4976, 0.3774], ["C", "4e", 0.382, 0.6979, 0.4249], ["C", "4e", 0.3905, 0.5211, 0.0096], ["H", "4e", 0.049, 0.5331, 0.2067], ["H", "4e", 0.3656, 0.0989, 0.2526], ["N", "4e", 0.2634, 0.7003, 0.9733], ["N", "4e", 0.4153, 0.1082, 0.8295], ["S", "4e", 0.0277, 0.1262, 0.8804], ["S", "4e", 0.3419, 0.1825, 0.5783]], "relaxed_in": "r²SCAN+rVV10", "starting_structure": "a measured one from the Crystallography Open Database"}, "values": {"r²SCAN_gap_without_the_coupling_eV": 1.68, "r²SCAN_gap_with_the_coupling_eV": 1.68, "valence_top_at": "zone-boundary point k = (0.5, 0, 0)", "conduction_bottom_at": "zone-boundary point k = (0.5, 0, 0)", "valence_spin_splitting_meV": 0, "valence_spin_splitting_coefficient_α_eV_Å": 0, "conduction_spin_splitting_meV": 0, "conduction_spin_splitting_coefficient_α_eV_Å": 0}, "measured": ["Measured: optical gap 2.61 eV (powder, diffuse reflectance)."], "ground_state": {"method": "r²SCAN+rVV10", "program": "dft", "energy_above_hull_meV_per_atom": 258, "magnetic_order": "none"}, "notes_on_the_results": {"notes": ["Without the coupling, neither edge is a threefold level that lies clear of the other bands, so no split-off energy is given.", "The remaining notes are on the crystal's structure and ground state.", "In our tests on crystals of molecules, so narrow a gap in r²SCAN+rVV10 was typically 25 to 40% narrower than HSE06's, which may itself be too narrow."]}, "run_times": {"this_property": ["r²SCAN single point (44 atoms, 18 k-points): 10 s on 4 vCPUs (AMD EPYC).", "r²SCAN single point (44 atoms, 80 k-points): 11 s on 16 vCPUs (AMD EPYC).", "r²SCAN single point with band energies, 3 runs (44 atoms, 18 k-points): from 9 s (bands at 10 k-points) to 24 s (bands at 27 k-points) on 16 vCPUs, summing to 43 s.", "r²SCAN+SOC single point with band energies (44 atoms, 18 k-points, with a search for the band edges over many further k-points): 16 s on 16 vCPUs (AMD EPYC).", "Together these used 19 vCPU-minutes."]}}